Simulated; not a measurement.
{"formula": "LaNbO4", "space_group": "Cmc2_1", "property": "lattice thermal conductivity", "of": {"temperature_K": 600}, "method": {"name": "the phonons' Boltzmann equation with three-phonon, four-phonon and isotope scattering, and wave-like tunnelling between branches, on forces from r²SCAN", "program": "The DFT code, phono3py 4.13 and FourPhonon 1.3, with our own scripts for the force constants", "known_error": "In our tests near 300 K, some in PBEsol, crystals that were too anharmonic for this method or had imaginary modes came out at 0.3 to 4 times the measured value."}, "notes": ["The crystal is taken as perfectly ordered, and any mixing of its elements on one kind of site, as in a solid solution, would usually lower the conductivity, and greatly if their masses differ widely.", "Wavevectors q are in the reciprocal axes of the conventional cell. After ≡ comes the shortest equivalent one.", "The remaining notes are on the crystal's structure and ground state.", "In a wide-gap oxide of Ti, V, Nb, Ta, Mo or W, the gap in r²SCAN is typically 0 to 15% below the measured edge of absorption, by our tests."], "caution": "Some of these results are doubtful; see the notes after them.", "values": {"conductivity_W_per_m_K": null}, "structure": {"cell": {"a": 3.947, "b": 14.639, "c": 5.682}, "sites": [["La", "4a", 0, 0.1702, 0], ["Nb", "4a", 0, 0.4148, 0.0497], ["O", "4a", 0, 0.0861, 0.5923], ["O", "4a", 0, 0.2998, 0.2585], ["O", "4a", 0, 0.3377, 0.7868], ["O", "4a", 0, 0.4682, 0.4037]], "relaxed_in": "r²SCAN", "starting_structure": "a calculated one from the Alexandria database"}, "ground_state": {"method": "r²SCAN", "program": "dft", "energy_above_hull_meV_per_atom": 33, "magnetic_order": "none"}, "notes_on_the_results": {"notes": ["The conductivity isn't settled, since at 600 K the calculated widths of its phonons are on average 16.4% of their frequencies, counting none as over 100%, and we trust this perturbation theory only up to 8%. Without four-phonon scattering, whose calculated rates are unsure once they are so high, the mean width would be 10.9%. The fitted force constants give no imaginary phonon.", "The solution itself came to 1.58 W/(m K), as a mean over directions. That and the figures below may be far off, and count as no values. In our tests, crystals that were too anharmonic mostly came out at 0.4 to 0.9 times their measured conductivities, but CuI at 4 times. The force constants were fitted to the forces in 118 randomly displaced supercells, with Born charges found by perturbation theory with r²SCAN.", "By direction, the solution came to 2.37 W/(m K) along a, 1.08 along b and 1.29 along c.", "The heat capacity is 2.83 MJ/(m³ K). In displacements as large as classical thermal motion's, the cubic forces are 21% of the harmonic ones. The strongest bonds set that figure, which says little of a loosely held atom. Over all the modes, most of which carry little heat, the phonons' widths are on average 16.4% of their frequencies, and would be 10.9% without four-phonon scattering. Four-phonon collisions make 28% of the scattering of those that carry the heat.", "Half of the heat is carried by phonons below 114 cm⁻¹, and nine tenths below 540, in a spectrum that reaches 862. Half is carried by free paths of over 0.69 nm, in modes that hold 5.1% of the heat capacity. Half is carried by phonons that are faster than 2.7 km/s, and half by those that live longer than 0.24 ps. These medians follow whichever modes still carry the heat, so more scattering can raise them. Those figures are of the mean over directions. In the worst one, half of the heat is carried by modes that hold 1.2% of the heat capacity, and the carriers' velocities have a median component that way of 1.5 km/s, and their lifetimes a median of 0.43 ps. In the best, those are 2.7%, 2.9 km/s and 0.19 ps.", "By frequency, in steps of 100 cm⁻¹ from zero, the shares of the heat are 44, 20, 11, 10, 4, 4 and 4%, with 3% above 700. By branch, counted from the lowest at each wavevector, the first 6 carry 10, 16, 9, 8, 2 and 4%, and the other 30 together 52%.", "These are the 8 modes with the largest shares of the heat on this mesh of 702 wavevectors, each with its number of equivalent wavevectors, its frequency, speed and lifetime, and their joint share: branch 2 at q = (1/13, 0, 0), ×2, 26 cm⁻¹, 3.9 km/s, 11 ps, 3.5%; branch 3 at q = (0, 0, 1/9), ×2, 39 cm⁻¹, 5.9 km/s, 3.6 ps, 2.6%; branch 2 at q = (1/13, 1/3, 0), ×4, 34 cm⁻¹, 3.5 km/s, 3.7 ps, 1.8%; branch 3 at q = (1/13, 0, 1/9), ×4, 63 cm⁻¹, 5.8 km/s, 0.95 ps, 1.2%; branch 1 at q = (1/13, 0, 0), ×2, 19 cm⁻¹, 2.8 km/s, 7.2 ps, 1.2%; branch 1 at q = (0, 1/3, 1/9), ×4, 26 cm⁻¹, 2.5 km/s, 3.5 ps, 0.9%; branch 1 at q = (1/13, 1/3, 1/9), ×8, 32 cm⁻¹, 2.6 km/s, 1.8 ps, 0.9%; branch 3 at q = (1/13, 1/3, 0), ×4, 54 cm⁻¹, 5.1 km/s, 0.83 ps, 0.9%. The modes nearest Γ also stand for the longer waves that the mesh misses, so their shares, and those of the lowest frequencies, depend on the mesh. The four-phonon rates are sampled at random, so the lifetime and share of a mode that is scattered mostly that way can be far off.", "It would be 19% higher without four-phonon scattering, the same with one isotope of each element, and 1% lower by relaxation times, which treat every collision as resisting the flow. Tunnelling between modes gives 62% of it, or 0.98 W/(m K), which is left out of the shares of the heat above. Our own correction for the longest sound waves, which phono3py's mesh samples poorly, gives 3% of the conductivity. In grains of 100 nm, whose walls scatter every phonon, it is 1.56 W/(m K), or 99% as much. That includes 0.98 W/(m K) of tunnelling, which was calculated again with the walls' scattering added to the modes' widths. Of the heat in those grains, tunnelling aside, half is carried below 121 cm⁻¹ and nine tenths below 553, and the lowest three branches carry 33%. With tunnelling, the conductivity within such a grain is 2.33 W/(m K) along a, 1.07 along b and 1.27 along c. Tunnelling isn't calculated again for the mean values without four-phonon scattering and with one isotope of each element, but is held at 0.98 W/(m K).", "By the fitted force constants, the lowest optical mode at Γ is 45 cm⁻¹, moving the atoms mostly along a, with 84% of its kinetic energy on Nb and 14% on La; and the lowest mode of the waves that double the cell, at the zone-boundary point q = (1, 0, 0) ≡ (0, 1, 0), is 29 cm⁻¹, moving the atoms mostly along a, with 64% of its kinetic energy on Nb and 30% on La. Under 40 cm⁻¹ the fit can be off by tens of cm⁻¹, and can hide a weak instability. A mode can be low because its atoms are heavy, so these shares needn't show which atom is held most loosely.", "At 600 K its phonons are strongly damped. Heat then also shifts their frequencies, which is left out, and can change the value by a third or more.", "Its harmonic spectrum, by frozen waves, leaves it unsettled whether any mode is imaginary. The lowest came out at 7i cm⁻¹ at q = (0, 2/5, 0).", "The remaining notes are on the crystal's structure and ground state.", "The crystal lies 33 meV per atom above another structure of this formula, a measured one (COD 1525401) in space group C2/c."]}, "run_times": {"this_property": ["Drawing of randomly displaced supercells: 2 s on 4 vCPUs (AMD EPYC).", "r²SCAN single point, 74 runs: from 12 s (48 atoms, 4 k-points) to 26 s (48 atoms, 2×2×2 k-mesh) on 4 vCPUs (AMD EPYC), summing to 25 min.", "r²SCAN single point, 48 runs: from 9 s (60 atoms, 2×2×2 k-mesh) to 14 s (60 atoms, 8 k-points) on 16 vCPUs (AMD EPYC), summing to 9.3 min.", "r²SCAN DFPT permittivity and Born charges with their ground state (12 atoms, 60 k-points, further k-points of its own for the field's response): 14 s on 16 vCPUs (AMD EPYC).", "phono3py and FourPhonon, phonon Boltzmann transport with three-phonon scattering and randomly sampled four-phonon processes, after a fit of force constants to given forces (12 atoms, 702 three-phonon q-points): 3.2 min on 16 vCPUs (AMD EPYC).", "Together these used 5.0 vCPU-hours."]}}